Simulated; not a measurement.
{"series": "A free film of a compound in the phase monoclinic (P2₁/c) with (110) faces, 8 layers of cations thick, at its crystal's own lattice, with 2 × (H2O taken up) on each face of the cell", "what_changes": "the compound", "about": "These values are gathered from the members' own records, and the series may have further members that aren't given here. A pair of members is compared in the methods that have both. The methods disagree on it if two put it in opposite orders, each by more than any stated margin, and it's otherwise too close to tell if one is within that margin. Signs are counted likewise. A percentage is null where the mean size is within the margin. Agreement between methods doesn't show that they're right.", "quantities": [{"quantity": "the mean surface energy of its two faces, against free H2O at 0 K, in J/m²", "methods_and_checks": ["Single points, in VASP unless another code is named, on r²SCAN+rVV10 structures that the learned potential PET-MAD searched, at 0 K with static nuclei. One-shot HSE06 is HSE06's energy and levels on r²SCAN+rVV10's orbitals, without self-consistency. r²SCAN+rVV10's adsorption energies of water, with no vibrations, against 10 heats measured on oxides' powders: 39% off on average (our mark is 25%), and 10 are too large in size; the changes between them are 59% off (mark 50%), and 26 of 33 go the right way. This missed our marks. r²SCAN+rVV10's adsorption energies of water and ammonia, with no vibrations, against 6 from thermal desorption off single faces of TiO2 and MgO: 24% off on average (our mark is 25%), and 5 are too large in size; the changes between them are 40% off (mark 50%), and 6 of 6 go the right way. This met our marks. r²SCAN+rVV10's surface energies with water, against 7 measured on powders: 62% off on average (our mark is 25%), and 0 are too large in size; the changes between them are 92% off (mark 50%), and 13 of 17 go the right way. This missed our marks. A search with twice the effort, from another seed, found a lower form, by over 0.02 J/m², in 3 of 34 films with an ending or moved ions that keep their phase. The largest gain was 0.09 J/m², or 8% of their mean surface energy. The records give the forms so found, but a film with no such start may have missed as much."], "members": [{"member": "HfO2", "r²SCAN+rVV10": 0.31, "r²SCAN": 0.185, "PBEsol": 0.124, "LDA": 0.039, "one-shot HSE06": 0.182}, {"member": "ZrO2", "r²SCAN+rVV10": 0.287, "r²SCAN": 0.173, "PBEsol": 0.114, "LDA": 0.035, "one-shot HSE06": 0.17}, {"member": "Hf0.5Zr0.5O2", "r²SCAN+rVV10": 0.297, "r²SCAN": 0.178, "PBEsol": 0.119, "LDA": 0.036, "one-shot HSE06": 0.176}], "agreement": {"margin": 0.02, "all methods": {"on_each_member's_sign": {"agree": 3, "disagree": 0}, "on_each_pair's_order": {"agree": 0, "disagree": 0, "too_close_to_tell": 3}}, "r²SCAN against r²SCAN+rVV10": {"on_each_member's_sign": {"agree": 3, "disagree": 0}, "on_each_pair's_order": {"agree": 0, "disagree": 0, "too_close_to_tell": 3}, "mean_difference": -0.119, "mean_absolute_difference_as_percent_of_the_mean_size": 40.0, "mean_absolute_difference_in_changes_between_members_as_percent_of_their_mean_size": null}, "PBEsol against r²SCAN+rVV10": {"on_each_member's_sign": {"agree": 3, "disagree": 0}, "on_each_pair's_order": {"agree": 0, "disagree": 0, "too_close_to_tell": 3}, "mean_difference": -0.179, "mean_absolute_difference_as_percent_of_the_mean_size": 60.1, "mean_absolute_difference_in_changes_between_members_as_percent_of_their_mean_size": null}, "LDA against r²SCAN+rVV10": {"on_each_member's_sign": {"agree": 3, "disagree": 0}, "on_each_pair's_order": {"agree": 0, "disagree": 0, "too_close_to_tell": 3}, "mean_difference": -0.261, "mean_absolute_difference_as_percent_of_the_mean_size": 87.7, "mean_absolute_difference_in_changes_between_members_as_percent_of_their_mean_size": null}, "one-shot HSE06 against r²SCAN+rVV10": {"on_each_member's_sign": {"agree": 3, "disagree": 0}, "on_each_pair's_order": {"agree": 0, "disagree": 0, "too_close_to_tell": 3}, "mean_difference": -0.122, "mean_absolute_difference_as_percent_of_the_mean_size": 40.9, "mean_absolute_difference_in_changes_between_members_as_percent_of_their_mean_size": null}}}, {"quantity": "the film's energy over the compound's usual crystal, against free H2O at 0 K, in meV per cation", "methods_and_checks": ["Single points, in VASP unless another code is named, on r²SCAN+rVV10 structures that the learned potential PET-MAD searched, at 0 K with static nuclei. One-shot HSE06 is HSE06's energy and levels on r²SCAN+rVV10's orbitals, without self-consistency. r²SCAN+rVV10's adsorption energies of water, with no vibrations, against 10 heats measured on oxides' powders: 39% off on average (our mark is 25%), and 10 are too large in size; the changes between them are 59% off (mark 50%), and 26 of 33 go the right way. This missed our marks. r²SCAN+rVV10's adsorption energies of water and ammonia, with no vibrations, against 6 from thermal desorption off single faces of TiO2 and MgO: 24% off on average (our mark is 25%), and 5 are too large in size; the changes between them are 40% off (mark 50%), and 6 of 6 go the right way. This met our marks. r²SCAN+rVV10's surface energies with water, against 7 measured on powders: 62% off on average (our mark is 25%), and 0 are too large in size; the changes between them are 92% off (mark 50%), and 13 of 17 go the right way. This missed our marks. A search with twice the effort, from another seed, found a lower form, by over 0.02 J/m², in 3 of 34 films with an ending or moved ions that keep their phase. The largest gain was 0.09 J/m², or 8% of their mean surface energy. The records give the forms so found, but a film with no such start may have missed as much."], "members": [{"member": "HfO2", "r²SCAN+rVV10": 91.6, "r²SCAN": 54.8, "PBEsol": 36.7, "LDA": 11.5, "one-shot HSE06": 53.9}, {"member": "ZrO2", "r²SCAN+rVV10": 86.1, "r²SCAN": 51.9, "PBEsol": 34.4, "LDA": 10.6, "one-shot HSE06": 51.0}, {"member": "Hf0.5Zr0.5O2", "r²SCAN+rVV10": 88.9, "r²SCAN": 53.4, "PBEsol": 35.6, "LDA": 11.1, "one-shot HSE06": 52.6}], "agreement": {"margin": 3.0, "all methods": {"on_each_member's_sign": {"agree": 3, "disagree": 0}, "on_each_pair's_order": {"agree": 0, "disagree": 0, "too_close_to_tell": 3}}, "r²SCAN against r²SCAN+rVV10": {"on_each_member's_sign": {"agree": 3, "disagree": 0}, "on_each_pair's_order": {"agree": 0, "disagree": 0, "too_close_to_tell": 3}, "mean_difference": -35.5, "mean_absolute_difference_as_percent_of_the_mean_size": 39.9, "mean_absolute_difference_in_changes_between_members_as_percent_of_their_mean_size": 47.3}, "PBEsol against r²SCAN+rVV10": {"on_each_member's_sign": {"agree": 3, "disagree": 0}, "on_each_pair's_order": {"agree": 0, "disagree": 0, "too_close_to_tell": 3}, "mean_difference": -53.3, "mean_absolute_difference_as_percent_of_the_mean_size": 60.0, "mean_absolute_difference_in_changes_between_members_as_percent_of_their_mean_size": 58.2}, "LDA against r²SCAN+rVV10": {"on_each_member's_sign": {"agree": 3, "disagree": 0}, "on_each_pair's_order": {"agree": 0, "disagree": 0, "too_close_to_tell": 3}, "mean_difference": -77.8, "mean_absolute_difference_as_percent_of_the_mean_size": 87.5, "mean_absolute_difference_in_changes_between_members_as_percent_of_their_mean_size": 83.6}, "one-shot HSE06 against r²SCAN+rVV10": {"on_each_member's_sign": {"agree": 3, "disagree": 0}, "on_each_pair's_order": {"agree": 0, "disagree": 0, "too_close_to_tell": 3}, "mean_difference": -36.4, "mean_absolute_difference_as_percent_of_the_mean_size": 40.9, "mean_absolute_difference_in_changes_between_members_as_percent_of_their_mean_size": 47.3}}}, {"quantity": "the film's gap, in eV", "methods_and_checks": ["Single points, in VASP unless another code is named, on r²SCAN+rVV10 structures that the learned potential PET-MAD searched, at 0 K with static nuclei. One-shot HSE06 is HSE06's energy and levels on r²SCAN+rVV10's orbitals, without self-consistency. The crystals' ionisation energies in HSE06, one-shot or self-consistent, against 9 from photoemission on oxides and GaN: 7% off on average (our mark is 10%), and 3 are too large in size; the changes between them are 71% off (mark 50%), and 24 of 27 go the right way. This missed our marks. A search with twice the effort, from another seed, found a lower form, by over 0.02 J/m², in 3 of 34 films with an ending or moved ions that keep their phase. The largest gain was 0.09 J/m², or 8% of their mean surface energy. The records give the forms so found, but a film with no such start may have missed as much. With hydrogen on the faces, the levels depend on which of several nearly tied arrangements is lowest. In 33 of our first 94 watered films with several forms, those within 0.1 eV of each other differed by over 0.5 eV in the vacuum's step, and by up to 1.9 eV, or 30% of an ionisation energy. One-shot gaps are wider than self-consistent ones by 10% in TiO2, 32% in CeO2, and within 5% of them in our other compounds that had both."], "members": [{"member": "HfO2", "r²SCAN+rVV10": 4.67, "one-shot HSE06": 5.76}, {"member": "ZrO2", "r²SCAN+rVV10": 4.27, "one-shot HSE06": 5.47}, {"member": "Hf0.5Zr0.5O2", "r²SCAN+rVV10": 4.39, "one-shot HSE06": 5.61}], "agreement": {"margin": 0.05, "one-shot HSE06 against r²SCAN+rVV10": {"on_each_member's_sign": {"agree": 3, "disagree": 0}, "on_each_pair's_order": {"agree": 3, "disagree": 0}, "mean_difference": 1.17, "mean_absolute_difference_as_percent_of_the_mean_size": 26.3, "mean_absolute_difference_in_changes_between_members_as_percent_of_their_mean_size": 32.5}}}, {"quantity": "the crystal's ionisation energy through the film's faces, as their mean, in eV", "methods_and_checks": ["Single points, in VASP unless another code is named, on r²SCAN+rVV10 structures that the learned potential PET-MAD searched, at 0 K with static nuclei. One-shot HSE06 is HSE06's energy and levels on r²SCAN+rVV10's orbitals, without self-consistency. The crystals' ionisation energies in HSE06, one-shot or self-consistent, against 9 from photoemission on oxides and GaN: 7% off on average (our mark is 10%), and 3 are too large in size; the changes between them are 71% off (mark 50%), and 24 of 27 go the right way. This missed our marks. A search with twice the effort, from another seed, found a lower form, by over 0.02 J/m², in 3 of 34 films with an ending or moved ions that keep their phase. The largest gain was 0.09 J/m², or 8% of their mean surface energy. The records give the forms so found, but a film with no such start may have missed as much. With hydrogen on the faces, the levels depend on which of several nearly tied arrangements is lowest. In 33 of our first 94 watered films with several forms, those within 0.1 eV of each other differed by over 0.5 eV in the vacuum's step, and by up to 1.9 eV, or 30% of an ionisation energy. One-shot gaps are wider than self-consistent ones by 10% in TiO2, 32% in CeO2, and within 5% of them in our other compounds that had both."], "members": [{"member": "HfO2", "r²SCAN+rVV10": 5.74, "one-shot HSE06": 6.47}, {"member": "ZrO2", "r²SCAN+rVV10": 5.85, "one-shot HSE06": 6.58}, {"member": "Hf0.5Zr0.5O2", "r²SCAN+rVV10": 5.8, "one-shot HSE06": 6.54}], "agreement": {"margin": 0.05, "one-shot HSE06 against r²SCAN+rVV10": {"on_each_member's_sign": {"agree": 3, "disagree": 0}, "on_each_pair's_order": {"agree": 2, "disagree": 0, "too_close_to_tell": 1}, "mean_difference": 0.733, "mean_absolute_difference_as_percent_of_the_mean_size": 12.7, "mean_absolute_difference_in_changes_between_members_as_percent_of_their_mean_size": 9.1}}}, {"quantity": "the energy of the change from the bare film, against free H2O at 0 K, in eV for each (H2O taken up)", "methods_and_checks": ["Single points, in VASP unless another code is named, on r²SCAN+rVV10 structures that the learned potential PET-MAD searched, at 0 K with static nuclei. One-shot HSE06 is HSE06's energy and levels on r²SCAN+rVV10's orbitals, without self-consistency. r²SCAN+rVV10's adsorption energies of water, with no vibrations, against 10 heats measured on oxides' powders: 39% off on average (our mark is 25%), and 10 are too large in size; the changes between them are 59% off (mark 50%), and 26 of 33 go the right way. This missed our marks. r²SCAN+rVV10's adsorption energies of water and ammonia, with no vibrations, against 6 from thermal desorption off single faces of TiO2 and MgO: 24% off on average (our mark is 25%), and 5 are too large in size; the changes between them are 40% off (mark 50%), and 6 of 6 go the right way. This met our marks. r²SCAN+rVV10's surface energies with water, against 7 measured on powders: 62% off on average (our mark is 25%), and 0 are too large in size; the changes between them are 92% off (mark 50%), and 13 of 17 go the right way. This missed our marks. A search with twice the effort, from another seed, found a lower form, by over 0.02 J/m², in 3 of 34 films with an ending or moved ions that keep their phase. The largest gain was 0.09 J/m², or 8% of their mean surface energy. The records give the forms so found, but a film with no such start may have missed as much."], "members": [{"member": "HfO2", "r²SCAN+rVV10": -1.88, "r²SCAN": -1.746, "PBEsol": -1.662, "LDA": -1.986, "one-shot HSE06": -1.576}, {"member": "ZrO2", "r²SCAN+rVV10": -1.714, "r²SCAN": -1.587, "PBEsol": -1.513, "LDA": -1.838, "one-shot HSE06": -1.447}, {"member": "Hf0.5Zr0.5O2", "r²SCAN+rVV10": -1.797, "r²SCAN": -1.666, "PBEsol": -1.587, "LDA": -1.911, "one-shot HSE06": -1.511}], "agreement": {"margin": 0.03, "all methods": {"on_each_member's_sign": {"agree": 3, "disagree": 0}, "on_each_pair's_order": {"agree": 3, "disagree": 0}}, "r²SCAN against r²SCAN+rVV10": {"on_each_member's_sign": {"agree": 3, "disagree": 0}, "on_each_pair's_order": {"agree": 3, "disagree": 0}, "mean_difference": 0.131, "mean_absolute_difference_as_percent_of_the_mean_size": 7.3, "mean_absolute_difference_in_changes_between_members_as_percent_of_their_mean_size": 4.2}, "PBEsol against r²SCAN+rVV10": {"on_each_member's_sign": {"agree": 3, "disagree": 0}, "on_each_pair's_order": {"agree": 3, "disagree": 0}, "mean_difference": 0.21, "mean_absolute_difference_as_percent_of_the_mean_size": 11.7, "mean_absolute_difference_in_changes_between_members_as_percent_of_their_mean_size": 10.2}, "LDA against r²SCAN+rVV10": {"on_each_member's_sign": {"agree": 3, "disagree": 0}, "on_each_pair's_order": {"agree": 3, "disagree": 0}, "mean_difference": -0.115, "mean_absolute_difference_as_percent_of_the_mean_size": 6.4, "mean_absolute_difference_in_changes_between_members_as_percent_of_their_mean_size": 10.8}, "one-shot HSE06 against r²SCAN+rVV10": {"on_each_member's_sign": {"agree": 3, "disagree": 0}, "on_each_pair's_order": {"agree": 3, "disagree": 0}, "mean_difference": 0.286, "mean_absolute_difference_as_percent_of_the_mean_size": 15.9, "mean_absolute_difference_in_changes_between_members_as_percent_of_their_mean_size": 22.3}}}, {"quantity": "the mean surface stress, in N/m", "methods_and_checks": ["Single points, in VASP unless another code is named, on r²SCAN+rVV10 structures that the learned potential PET-MAD searched, at 0 K with static nuclei. One-shot HSE06 is HSE06's energy and levels on r²SCAN+rVV10's orbitals, without self-consistency. It hasn't been checked against measurements. A search with twice the effort, from another seed, found a lower form, by over 0.02 J/m², in 3 of 34 films with an ending or moved ions that keep their phase. The largest gain was 0.09 J/m², or 8% of their mean surface energy. The records give the forms so found, but a film with no such start may have missed as much."], "members": [{"member": "HfO2", "r²SCAN+rVV10": 0.21}, {"member": "ZrO2", "r²SCAN+rVV10": 0.09}, {"member": "Hf0.5Zr0.5O2", "r²SCAN+rVV10": 0.17}]}]}